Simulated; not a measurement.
{"film": "hydrogenated amorphous silicon carbonitride (SiCN:H) with 21% H", "gas": "NH₃", "method": "Plane-wave PAW DFT in VASP 6.6.1, at Γ, in fixed periodic cells with one neutral molecule or atom of the gas. The learned potential PET-MAD-S 1.6, with D3, proposed the sites and paths, and chose the optimiser's steps. Any structure here was then relaxed on r²SCAN+rVV10's own forces, with a cutoff of 400 eV and VASP's standard PAW datasets for most non-metals. Those settings also gave the vibrations, and leave multiple bonds such as N₂'s about 1% too long. Energies are single points at those structures, with more accurate datasets and a cutoff of 600 eV, in r²SCAN+rVV10, rev-vdW-DF2, PBE0-D3(BJ) and r²SCAN. The last lacks long-range dispersion, and any of them may prefer another site or path than the first's. Spin is assumed to be absent. Energies have no zero-point or thermal term, unless they say so.", "cells": "The film is modelled by 5 periodic cells, with no surface, which were chosen from 12 for a low energy and a wide gap. Each was built from chosen groups, with no dangling bond, by Wooten, Winer and Weaire's bond switching on our own rough springs, at a chosen 2.35 g/cm³, so its chemistry is assumed, and a deposited film has more defects. The learned potential PET-MAD-S 1.6 then relaxed each, with or without a brief anneal, and kept whichever of 60 or more local disturbances lowered it, and r²SCAN+rVV10 relaxed it to zero stress. Relaxing them broke a few bonds in four of the five, so their gaps may be those of defects. This case tried 5 of them, with their atoms relaxed again in VASP.", "check_against_measurements": "This case has no verdict of its own. r²SCAN+rVV10's medians, with zero-point energy, were compared with measurements by marks that were set beforehand. For He, Ne, H₂, O₂, Ar and N₂ in plain, melt-quenched amorphous SiO₂ they're 0.07 eV from silica glass's heats of solution on average, and five bind too strongly. That passes the mark of 0.1 eV, but is 64% of their mean size, so it shows little more than that they're small. SiO₂ of ordinary density that was built by bond switching does the same.", "known_errors": "These are in r²SCAN+rVV10, with percentages of the values' mean size. A case's cells scatter by 0.12 eV (33%) on average, as a standard deviation, so a median of five is itself rough. In cells of 22 films, nearly all of light elements, eight k-points, relaxing at the final settings, or single points in a second code (our DFT code) each moved the value by at most 0.006 eV (under 2%) on average, as did eight copies of the cell with one molecule, in the learned potential. A harder search from another seed found a site more than 0.05 eV lower in 1 of 30 cells, by 0.38 eV (57% of that one).", "film_alone": {"atoms_in_a_cell": {"Si": 46, "N": 32, "C": 26, "H": 28}, "density_g_per_cm3": 2.45, "median_gap_at_Γ_eV": {"r²SCAN+rVV10": 1.91, "rev-vdW-DF2": 1.65, "PBE0-D3(BJ)": 3.42, "r²SCAN": 1.92}}, "definitions": "A cell's energy of solution is that of moving one molecule or atom from the vacuum to the lowest site found in that cell, and is negative where it binds. The gas has to stay whole, with no new covalent bond, though it may bind to a metal's ion, and H₂O, NH₃, HF and H₂ to any cation. The potential relaxed it from dozens of starts in each cell, and r²SCAN+rVV10 from the lowest few of those. A real film also has rare sites that cells so small lack, which could hold the first of a gas more tightly. The gas's vibrations are harmonic, with the film held. One whose force constant is negative or under 0.05 eV/Å² is listed as soft, and is raised to that wherever it's used. The film's strain energy is that of its atoms as they stand, with the gas taken away, minus the relaxed film's. Two of the film's atoms count as bonded up to 0.33 Å beyond their covalent radii's sum, but not a metal to a metal, Si or Ge, nor two cations that only share an edge. A bond is listed as broken or made only if their distance also changes by more than 0.5 Å.", "cells_with_a_value": 5, "doubts": ["Some of these results are doubtful; see the notes after them."], "free_gas_in_r²SCAN+rVV10": {"bonds_Å": [1.017, 1.017, 1.018], "wavenumbers_per_cm": [1030, 1650, 1650, 3460, 3580, 3580]}, "median_energy_of_solution_eV": {"r²SCAN+rVV10": -0.73, "rev-vdW-DF2": -0.54, "PBE0-D3(BJ)": -0.94, "r²SCAN": -0.47}, "methods_with_dispersion_agree": {"on_the_sign": true, "spread_eV": 0.4, "as_a_percent_of_r²SCAN+rVV10's": 55}, "r²SCAN+rVV10's_median_with_the_gas's_zero-point_energy_eV": -0.68, "by_cell": {"cell 1": {"energy_above_the_free_gas_eV": {"r²SCAN+rVV10": -0.59, "rev-vdW-DF2": -0.44, "PBE0-D3(BJ)": -0.57, "r²SCAN": -0.31}, "r²SCAN+rVV10": {"zero-point_energy_above_the_free_gas's_eV": 0.14, "gas's_wavenumbers_per_cm": [210, 370, 520, 620, 860, 990, 1440, 1580, 1610, 2610, 2980, 3420], "gas's_bonds_Å": [1.027, 1.046, 1.069], "nearest_contacts_Å": "H···H 1.30, H···N 1.75, N···Si 1.81, H···H 1.89, H···H 1.91, H···H 2.29", "gas's_Bader_charge": -0.08, "from_its_centre_to_the_untouched_film's_nearest_atom_Å": 1.89, "film's_largest_move_Å": "H 0.80", "film's_strain_energy_eV": 2.11, "film's_bonds_changed": {"broken": {"Si–C": 1}, "made": {"Si–C": 1, "Si–N": 1}}, "gas's_atoms_from_its_centre_Å": "N 0.02 0.07 0.01; H -0.38 -0.38 0.86; H -0.67 -0.06 -0.80; H 0.80 -0.54 -0.26", "film's_atoms_within_4_Å_of_that_centre": "Si 0.60 1.75 0.36; H -1.23 -1.88 0.07; H -1.31 -0.57 -1.81; H 0.63 -1.29 2.22; N -0.38 -1.28 2.36; N 1.76 1.37 1.59; N 1.00 2.22 -1.26; H -0.60 -2.08 -1.89; N -0.67 2.46 1.35; H -1.57 2.46 0.87; H 2.62 0.92 1.28; H -2.58 1.40 -1.38; Si -1.17 0.27 -3.14; Si 1.82 1.25 -2.61; C 0.74 -0.20 -3.37; H -1.33 2.44 -2.08; Si -1.33 -3.30 0.35; C -2.11 1.72 -2.32; N -0.09 -2.86 -2.34; H -3.60 -0.87 0.22; H 3.53 -1.09 -1.19; Si -0.92 -0.42 3.77; H 3.78 0.73 -1.04"}}, "cell 2": {"energy_above_the_free_gas_eV": {"r²SCAN+rVV10": -0.67, "rev-vdW-DF2": -0.27, "PBE0-D3(BJ)": -0.94, "r²SCAN": -0.42}, "r²SCAN+rVV10": {"zero-point_energy_above_the_free_gas's_eV": 0.12, "gas's_wavenumbers_per_cm": [250, 380, 460, 630, 910, 990, 1290, 1470, 1560, 2350, 3120, 3420], "gas's_bonds_Å": [1.021, 1.04, 1.082], "nearest_contacts_Å": "H···H 1.62, H···H 1.70, H···C 1.73, N···Si 1.78, H···H 2.08, H···N 2.13", "gas's_Bader_charge": -0.14, "from_its_centre_to_the_untouched_film's_nearest_atom_Å": 1.57, "film's_largest_move_Å": "H 0.91", "film's_strain_energy_eV": 1.3, "film's_bonds_changed": {"broken": {"Si–N": 1, "Si–C": 1}}, "gas's_atoms_from_its_centre_Å": "N -0.03 -0.03 0.05; H -0.47 0.89 0.00; H 1.03 -0.01 0.23; H -0.11 -0.48 -0.89", "film's_atoms_within_4_Å_of_that_centre": "Si -0.74 -1.09 1.29; H -0.39 1.64 -1.53; H -1.55 1.82 0.78; H 0.84 0.87 2.21; C 2.46 -0.86 0.70; H -2.44 1.10 -0.61; N 0.63 -2.70 -0.74; N -1.98 -2.03 0.46; Si 1.54 -2.49 0.77; Si -0.32 1.00 -2.85; C -1.63 -0.31 2.56; C -2.39 1.92 0.10; N -0.24 -0.77 -2.99; Si 3.00 -0.31 -0.87; C 0.30 -2.36 2.06; H 0.29 2.64 1.93; N 1.50 0.79 2.98; Si -1.07 -3.21 -0.58; H 1.99 2.55 1.52; N 2.62 -1.40 -2.09; N 1.39 1.06 -3.22; Si 2.78 -0.22 2.40; H -1.10 2.24 2.87; Si 1.61 -0.79 -3.43; Si -2.74 -1.93 2.12"}}, "cell 3": {"energy_above_the_free_gas_eV": {"r²SCAN+rVV10": -0.73, "rev-vdW-DF2": -0.7, "PBE0-D3(BJ)": -0.7, "r²SCAN": -0.47}, "r²SCAN+rVV10": {"zero-point_energy_above_the_free_gas's_eV": 0.05, "gas's_wavenumbers_per_cm": ["soft", "soft", 110, 160, 260, 290, 1110, 1630, 1640, 3410, 3510, 3530], "gas's_bonds_Å": [1.021, 1.022, 1.023], "nearest_contacts_Å": "N···H 2.18, H···H 2.19, N···H 2.51, H···H 2.58, H···H 2.67, H···H 2.69", "gas's_Bader_charge": 0.02, "from_its_centre_to_the_untouched_film's_nearest_atom_Å": 2.33, "film's_largest_move_Å": "H 1.33", "film's_strain_energy_eV": 0.01, "film's_bonds_changed": "none", "gas's_atoms_from_its_centre_Å": "N -0.01 -0.06 0.03; H -0.90 0.43 -0.02; H 0.62 0.55 0.55; H 0.35 -0.08 -0.93", "film's_atoms_within_4_Å_of_that_centre": "H -0.34 -2.19 0.35; H -0.33 -1.02 2.33; H 1.98 -1.87 1.28; H 3.03 -0.01 -0.17; H -2.12 1.87 -1.13; H -0.11 2.46 -1.84; N -0.29 -3.19 0.60; H -1.50 2.33 1.79; H -2.05 -1.11 -2.43; H -3.11 -0.13 -1.39; N -0.06 -1.78 2.95; N 0.91 2.05 2.82; H 2.15 -2.54 -1.58; N 0.02 3.66 0.45; H -2.80 -2.22 0.99; Si -0.26 3.08 2.06; C -2.87 -0.38 -2.43; C -2.76 2.53 -0.54; H -2.53 0.51 2.77; N 2.40 -2.80 1.23"}}, "cell 4": {"energy_above_the_free_gas_eV": {"r²SCAN+rVV10": -0.88, "rev-vdW-DF2": -0.54, "PBE0-D3(BJ)": -1.17, "r²SCAN": -0.61}, "r²SCAN+rVV10": {"zero-point_energy_above_the_free_gas's_eV": 0.1, "gas's_wavenumbers_per_cm": [250, 470, 620, 670, 940, 1090, 1180, 1440, 1520, 1690, 3250, 3410], "gas's_bonds_Å": [1.021, 1.031, 1.139], "nearest_contacts_Å": "H···N 1.43, N···Si 1.77, H···N 1.84, H···C 2.03, H···H 2.11, H···H 2.28", "gas's_Bader_charge": -0.13, "from_its_centre_to_the_untouched_film's_nearest_atom_Å": 0.46, "film's_largest_move_Å": "H 2.61", "film's_strain_energy_eV": 1.41, "film's_bonds_changed": {"broken": {"Si–N": 4, "Si–C": 2}, "made": {"Si–C": 3, "Si–N": 2}}, "gas's_atoms_from_its_centre_Å": "N 0.05 0.00 0.02; H -0.16 -0.49 -0.86; H -0.34 -0.60 0.75; H -0.27 1.08 -0.12", "film's_atoms_within_4_Å_of_that_centre": "Si 1.78 0.13 0.37; N -0.37 2.40 -0.67; H -2.39 -0.12 0.81; N 0.03 -2.40 0.97; N 2.00 -0.92 1.70; C 2.07 1.84 0.84; C -0.75 -2.07 -1.99; C 0.28 0.69 -2.93; Si -2.48 -0.84 -1.67; Si -0.98 1.91 -2.26; C -3.01 -0.82 0.24; C 2.93 0.26 -1.13; Si -0.54 -3.13 -0.45; H -0.58 -2.62 1.77; Si 0.41 -1.19 -3.12; Si 1.96 1.24 -2.47; Si 1.69 -2.60 1.42; Si 1.43 3.24 -0.19; C -2.57 0.95 -2.59; Si -1.21 3.57 0.23; H 1.84 -1.64 -3.04; H -0.56 -0.90 3.78"}}, "cell 5": {"energy_above_the_free_gas_eV": {"r²SCAN+rVV10": -1.81, "rev-vdW-DF2": -1.6, "PBE0-D3(BJ)": -1.91, "r²SCAN": -1.55}, "r²SCAN+rVV10": {"zero-point_energy_above_the_free_gas's_eV": 0.15, "gas's_wavenumbers_per_cm": [190, 240, 390, 500, 830, 930, 1250, 1560, 1590, 3130, 3270, 3460], "gas's_bonds_Å": [1.024, 1.031, 1.041], "nearest_contacts_Å": "N···Si 1.86, H···N 2.00, H···N 2.02, H···H 2.26, H···H 2.36, H···N 2.42", "gas's_Bader_charge": -0.02, "from_its_centre_to_the_untouched_film's_nearest_atom_Å": 0.4, "film's_largest_move_Å": "H 3.17", "film's_strain_energy_eV": 0.64, "film's_bonds_changed": {"broken": {"Si–H": 1, "Si–C": 1}, "made": {"Si–H": 1}}, "gas's_atoms_from_its_centre_Å": "N -0.03 -0.03 -0.03; H 0.86 0.18 -0.52; H -0.61 0.81 0.12; H 0.18 -0.51 0.85", "film's_atoms_within_4_Å_of_that_centre": "Si -0.86 -1.24 -1.17; N 0.42 -2.34 -1.29; N -1.77 1.90 -1.09; C -2.26 -1.96 -0.19; N 2.51 -0.14 -1.65; N -1.25 -0.52 -2.70; H -0.47 -2.49 1.75; N 1.07 2.08 -2.00; Si -0.25 2.88 -1.21; H 3.02 -0.67 -0.94; H -3.11 -1.26 -0.22; N 0.29 3.51 0.28; Si 2.70 1.59 -1.65; Si -1.97 -2.54 1.62; Si -2.08 1.09 -2.77; H 1.29 1.07 3.39; H 1.64 -3.05 1.67; H 3.05 -1.53 2.01"}}}, "notes_on_the_results": {"doubts": ["The gas broke up or bonded to the film in 85 of the learned potential's 1058 relaxations to a site. Those runs are left out. Many starts force it into tight places, so that share isn't a likelihood. Such a reaction could hold it more tightly, or carry it through in another form.", "At cell 4's lowest site, the film has settled 0.57 eV below its first form, even with the gas taken out, so that energy counts from the settled film.", "At cell 5's lowest site, the film has settled 0.32 eV below its first form, even with the gas taken out, so that energy counts from the settled film."]}, "run_times": ["r²SCAN+rVV10 relaxation and vibrations of the free gas, in VASP (4 atoms): 650 s on 16 vCPUs (Intel Xeon).", "single points in r²SCAN+rVV10, then rev-vdW-DF2, then r²SCAN, then PBE0-D3(BJ), in VASP, 19 runs (4 to 136 atoms): 165 to 1,803 s each on 16 vCPUs (AMD EPYC, Intel Xeon).", "r²SCAN+rVV10 relaxation of the film alone, in VASP, 13 runs (132 atoms): 229 to 866 s each on 16 vCPUs (AMD EPYC, Intel Xeon).", "the search for sites and paths with the learned potential PET-MAD-S 1.6, 5 runs (136 atoms): 6,228 to 14,169 s each on 16 vCPUs (AMD EPYC, Intel Xeon).", "r²SCAN+rVV10 relaxation of the gas at a site, in VASP, 16 runs (136 atoms): 142 to 1,146 s each on 16 vCPUs (AMD EPYC, Intel Xeon).", "r²SCAN+rVV10 search for the saddle at a top, in VASP, 37 runs (136 atoms): 269 to 2,746 s each on 16 vCPUs (AMD EPYC, Intel Xeon).", "r²SCAN+rVV10 relaxations from both sides of the highest top, in VASP, 5 runs (136 atoms): 894 to 2,528 s each on 16 vCPUs (AMD EPYC).", "single points in r²SCAN+rVV10, in VASP, 10 runs (132 atoms): 207 to 313 s each on 16 vCPUs (AMD EPYC, Intel Xeon).", "r²SCAN+rVV10 vibrations of the gas in the held film, in VASP, 10 runs (136 atoms): 942 to 1,583 s each on 16 vCPUs (AMD EPYC, Intel Xeon)."]}